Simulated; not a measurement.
{"formula": "TlCr5Se8", "space_group": "C2/m", "property": "relaxed structure and ground state", "method": {"name": "r²SCAN", "program": "ABINIT 10.8.3", "in_general": "The crystal is relaxed with density functional theory in ABINIT, a plane-wave PAW code, using r²SCAN, a meta-GGA functional, with spin. DFT starts from a learned potential's guess (PET-MAD or PET-OMat) where that lies near the starting structure, and from the starting structure too where the guess goes far. A few collinear magnetic orders are tried wherever a moment survives, and the relaxation keeps the starting symmetry unless such an order lowers it. All this is at 0 K, for perfectly ordered crystals, without zero-point energy, spin–orbit coupling, a Hubbard U or long-range dispersion forces. ABINIT's PAW files are the JTH set, which was made with PBE.", "caveats": ["Spin–orbit coupling, which is left out, may narrow or close this gap. In our tests on 202 insulators with thallium, pooled over methods from PBE and r²SCAN to hybrids and G₀W₀, it took 0.15 eV off the gap in the median, and up to 1.0."]}, "structure": {"cell": {"a": 18.954, "b": 3.667, "c": 9.091, "beta": 105.28}, "sites": [["Tl", "2a", 0, 0, 0], ["Cr", "2d", 0, 0.5, 0.5], ["Cr", "4i", 0.1577, 0, 0.4744], ["Cr", "4i", 0.2044, 0, 0.8344], ["Se", "4i", 0.076, 0, 0.6518], ["Se", "4i", 0.262, 0, 0.3442], ["Se", "4i", 0.3299, 0, 0.0107], ["Se", "4i", 0.4164, 0, 0.6775]], "relaxed_in": "r²SCAN", "starting_structure": "a measured one from the Crystallography Open Database", "before_relaxation": {"space_group": "C2/m", "cell": {"a": 18.699, "b": 3.594, "c": 8.942, "beta": 104.7}, "sites": [["Tl", "2a", 0, 0, 0], ["Cr", "2d", 0, 0.5, 0.5], ["Cr", "4i", 0.1571, 0, 0.4819], ["Cr", "4i", 0.2046, 0, 0.8336], ["Se", "4i", 0.0738, 0, 0.6613], ["Se", "4i", 0.2604, 0, 0.3425], ["Se", "4i", 0.3319, 0, 0.007], ["Se", "4i", 0.415, 0, 0.6789]]}}, "values": {"volume_Å3_per_atom": 21.77, "density_g_per_cm3": 5.97, "formation_energy_eV_per_atom": -0.834, "band_gap_eV": 0.42, "least_direct_gap_eV": 0.65, "magnetic_order": "ferromagnetic", "net_spin_moment_μB_per_formula_unit": 15.0, "largest_atomic_spin_moment_μB": 2.95}, "measured": ["Measured at an unlisted temperature: a = 18.699 Å, b = 3.594 Å, c = 8.942 Å and β = 104.70° (Klepp and Boller, Journal of Solid State Chemistry 48, 388, 1983; COD 1536714). The relaxed volume is 4.9% larger. In the measured cell, the relaxed fractional coordinates put every atom within 0.11 Å of its measured place."], "notes_on_the_results": {"notes": ["Relaxed TlCr₅Se₈: space group C2/m, 14 atoms in the primitive cell, 21.77 Å³ per atom, 5.97 g/cm³", "Neighbours: Tl has 10 Se (4 at 3.47, 4 at 3.73 and 2 at 3.81 Å) and 2 Tl at 3.67 Å. Cr1 has 6 Se (4 at 2.51 and 2 at 2.54 Å) [CrSe₆ octahedron, angles 86 to 94°]. Cr2 and Cr3 have 6 Se at 2.49 to 2.66 Å [CrSe₆ octahedron, angles 84 to 98°]. Se1 has 4 Cr (3 at 2.51 and 1 at 2.56 Å) and 1 Tl at 3.81 Å. Se2 has 5 Cr (1 at 2.56, 2 at 2.64 and 2 at 2.66 Å). Se3 and Se4 have 3 Cr at 2.49 to 2.54 Å and 2 Tl at 3.47 to 3.73 Å. The shortest Cr–Cr distance is 3.16 Å.", "Formation energy: −0.834 eV per atom, from hcp Tl (space group P6_3/mmc), antiferromagnetic bcc Cr (space group Im-3m) and trigonal Se (space group P3_121).", "Magnetism: ferromagnetic, with a net moment of 15.00 μB per formula unit (μ₀M = 0.574 T). The moments within atomic spheres, whose radii are about 0.4 of each atom's shortest bond and so grow with it, are Cr1 2.90, Cr2 2.95, Cr3 2.94, Se1 −0.11, Se2 −0.09, Se3 −0.15, Se4 −0.12 μB.", "This is the lowest state found from 27 collinear starts (one more did not converge). On the structure relaxed from parallel spins, rougher runs with fewer k-points give the states these energies in meV per Cr, by the share of pairs that are opposed: parallel, 0; all of Cr2–Cr3 at 3.16 Å, none of Cr3–Cr3 at 3.56 Å, none of Cr1–Cr2 at 3.57 Å, all of Cr2–Cr2 at 3.87 Å, all of Cr1–Cr3 at 4.63 Å and all of Cr2–Cr3 at 4.84 Å, +9.2; none of Cr2–Cr3 at 3.16 Å, none of Cr3–Cr3 at 3.56 Å, none of Cr1–Cr2 at 3.57 Å, all of Cr2–Cr2 at 3.87 Å, none of Cr1–Cr3 at 4.63 Å and none of Cr2–Cr3 at 4.84 Å, +11.1. With each relaxed and with the full k-points, the best other state lies 3.6 meV per Cr higher. The gap depends on that small lead: on the k-points of the final runs in r²SCAN, the opposed order at +3.6 meV per Cr has a gap about 0.3 eV wider than this one's. The list leaves out further states, from +12.4 up.", "Band gap (r²SCAN): 0.42 eV, indirect, from the zone-boundary point k = (1, 0, −0.5) to a point near k = (1, 0.47, −0.5). Both edges belong to the majority spin. The least direct gap within one spin is 0.65 eV, at a point near k = (0, 0.16, 0). Spin–orbit coupling, which is left out, may narrow or close this gap. In our tests on 202 insulators with thallium, pooled over methods from PBE and r²SCAN to hybrids and G₀W₀, it took 0.15 eV off the gap in the median, and up to 1.0. Here k is in the reciprocal axes of the conventional cell."]}, "run_times": {"this_calculation": ["ABINIT, r²SCAN single point, 31 runs: from 8.7 min (14 atoms, 25 k-points, spin-polarised, light settings) to 43 min (28 atoms, 20 k-points, spin-polarised, light settings) on 16 vCPUs, summing to 13 h.", "The learned potential PET-OMat, finite-difference Hessian to precondition DFT's relaxation, 5 runs: from 9 s (14 atoms) to 14 s (28 atoms) on 4 vCPUs (AMD EPYC), summing to 59 s.", "ABINIT, r²SCAN relaxation, 5 runs (spin-polarised): from 67 min (14 atoms, 40 k-points, 5 steps) to 3.2 h (28 atoms, 20 k-points, 5 steps) on 16 vCPUs, summing to 11 h.", "ABINIT, r²SCAN single point, unfinished (56 atoms, 32 k-points, spin-polarised, light settings): 8.0 h on 16 vCPUs (AMD EPYC).", "ABINIT, r²SCAN single point with band energies (14 atoms, 80 k-points, bands at 231 k-points, spin-polarised): 62 min on 16 vCPUs (AMD EPYC).", "Together these used 522 vCPU-hours."]}}